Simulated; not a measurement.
{"formula": "TiTeSe", "space_group": "P2_1/m", "property": "band gap", "method": {"name": "HSE06, without phonons or spin–orbit coupling, but for the values that name the coupling", "program": "dft", "known_error": "In our tests HSE06 closed several narrow gaps, of up to 0.3 eV, and an optical one of 0.75 eV. A zero can also be false where the real crystal has a lower symmetry."}, "notes": ["The calculation keeps the crystal's symmetry, so it could miss a gap that needs orbitals or charges to order, or atoms to pair."], "structure": {"cell": {"a": 6.356, "b": 3.648, "c": 6.516, "beta": 92.14}, "sites": [["Ti", "2e", 0.2357, 0.25, 0.0055], ["Te", "2e", 0.5921, 0.25, 0.2635], ["Se", "2e", 0.9071, 0.25, 0.7685]], "relaxed_in": "r²SCAN+rVV10", "starting_structure": "a calculated one from the Open Quantum Materials Database"}, "values": {"band_gap_eV": 0.0, "band_gap_with_spin_orbit_eV": 0.0}, "ground_state": {"method": "r²SCAN+rVV10", "program": "dft", "energy_above_hull_meV_per_atom": 12, "band_gap_eV": 0.0, "band_gap_with_spin_orbit_eV": 0.0, "magnetic_order": "none"}, "notes_on_the_results": {"notes": ["The valence and conduction bands overlap, by at least 0.59 eV.", "When HSE06 is made self-consistent with spin–orbit coupling, any gap is still under 0.05 eV.", "The remaining notes are on the crystal's structure and ground state.", "The crystal lies 12 meV per atom above another structure of this formula, one from the Materials Project in space group P3m1."]}, "run_times": {"this_property": ["HSE06 single point with band energies (6 atoms, 96 k-points, bands at 12 k-points): 21 s on 16 vCPUs (AMD EPYC).", "HSE06 single point (6 atoms, 96 k-points): 14 s on 16 vCPUs (AMD EPYC).", "HSE06+SOC single point with band energies (6 atoms, 96 k-points, bands at 1 k-point): 2.1 min on 16 vCPUs (AMD EPYC).", "Together these used 42 vCPU-minutes."]}}